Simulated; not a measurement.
{"formula": "IrSF", "space_group": "P3m1", "property": "Seebeck coefficient against doping and temperature", "of": {"carriers": "electrons"}, "method": {"name": "Boltzmann equation at a constant relaxation time, on r²SCAN's bands with spin–orbit coupling and without rVV10", "program": "The DFT code and BoltzTraP2 26.3.1", "known_error": "In our only tests with gaps over 1 eV in r²SCAN, on three oxides and TiCoSb, whose gaps reach 2.2 eV, it fell short of all 14 measured coefficients, typically by a third."}, "notes": ["BoltzTraP2 interpolated the bands from 386 k-points that symmetry leaves distinct, and misses further points near the edges by about 2 meV.", "Each mass is that of one parabolic band with as many electrons and the same conductivity or Seebeck coefficient. Those are of the electrons alone, and count the undoped crystal's own among them.", "The values without an axis are for grains of all orientations side by side.", "While one sign of carrier conducts, the coefficient depends on how the relaxation time changes with energy, and not on its length. The second set of values has scattering in proportion to the density of states, which in doped crystals missed measurements by more, nearly always falling short, and sometimes had the wrong sign.", "Doping only moves the Fermi level in the static crystal's bands, which is crude at 10²¹ per cm³. Phonon drag and polarons are left out, and whether the crystal can be so doped or so heated isn't calculated.", "The remaining notes are on the crystal's structure and ground state.", "In our tests on compounds of Rh, Ir, Pd, Pt or Au with oxygen or a halogen, the gap in r²SCAN+rVV10 was typically 30 to 50% narrower than HSE06's, which may itself be too wide.", "With spin–orbit coupling a gap in r²SCAN+rVV10 is usually too narrow, so it needn't be nearer the real one than the gap without."], "caution": "Some of these results are doubtful; see the notes after them.", "values": {"net_doping_per_cm3": [1e+18, 1e+19, 1e+20, 1e+21], "seebeck_coefficient_microvolt_per_K": {"300 K": [-717, -519, -322, -135], "600 K": [-785, -586, -388, -192], "900 K": [-634, -617, -421, -223]}, "seebeck_coefficient_with_scattering_by_density_of_states_microvolt_per_K": {"300 K": [-677, -480, -285, -116], "600 K": [-760, -562, -364, -173], "900 K": [-177, -587, -401, -204]}, "seebeck_coefficient_by_axis_microvolt_per_K": {"a": {"300 K": [-726, -528, -331, -142], "600 K": [-792, -594, -396, -198], "900 K": [-683, -625, -428, -230]}, "c": {"300 K": [-703, -505, -308, -124], "600 K": [-771, -572, -374, -179], "900 K": [-545, -602, -407, -209]}}, "conductivity_over_relaxation_time_1e18_per_ohm_m_s": {"300 K": [0.016, 0.16, 1.6, 16], "600 K": [0.015, 0.15, 1.5, 15], "900 K": [0.017, 0.14, 1.4, 14]}, "conductivity_over_relaxation_time_by_axis_1e18_per_ohm_m_s": {"a": {"300 K": [0.014, 0.14, 1.4, 15], "600 K": [0.015, 0.15, 1.5, 15], "900 K": [0.017, 0.14, 1.4, 14]}, "c": {"300 K": [0.019, 0.19, 1.9, 17], "600 K": [0.016, 0.16, 1.6, 15], "900 K": [0.019, 0.14, 1.4, 14]}}, "undoped_seebeck_coefficient_microvolt_per_K": {"600 K": 86, "900 K": 22}, "undoped_seebeck_coefficient_with_scattering_by_density_of_states_microvolt_per_K": {"600 K": 807, "900 K": 503}, "undoped_seebeck_coefficient_by_axis_microvolt_per_K": {"a": {"600 K": -172, "900 K": -102}, "c": {"600 K": 351, "900 K": 181}}, "undoped_conductivity_over_relaxation_time_1e18_per_ohm_m_s": {"600 K": 0.00014, "900 K": 0.011}, "undoped_conductivity_over_relaxation_time_by_axis_1e18_per_ohm_m_s": {"a": {"600 K": 0.00011, "900 K": 0.009}, "c": {"600 K": 0.00021, "900 K": 0.014}}, "undoped_carriers_of_each_sign_per_cm3": {"600 K": 4100000000000000.0, "900 K": 3.4e+17}, "fermi_level_above_the_conduction_band_bottom_eV": {"300 K": [-0.15, -0.09, -0.03, 0.05], "600 K": [-0.35, -0.23, -0.11, 0.03], "900 K": [-0.56, -0.39, -0.21, -0.02]}, "conductivity_mass_in_electron_masses": {"300 K": [1.8, 1.8, 1.8, 1.8], "600 K": [1.9, 1.9, 1.9, 1.9], "900 K": [2.0, 2.0, 2.0, 2.0]}, "seebeck_mass_in_electron_masses": {"300 K": [5.6, 5.6, 5.6, 5.3], "600 K": [4.8, 4.8, 4.7, 4.5], "900 K": [4.1, 4.1, 4.1, 3.9]}, "highest_power_factor_over_relaxation_time_1e10_W_per_m_K2_s": {"300 K": 29, "600 K": 55, "900 K": 69}, "doping_at_that_power_factor_per_cm3": {"300 K": 8e+20, "600 K": 1e+21, "900 K": 1e+21}, "seebeck_coefficient_at_that_power_factor_microvolt_per_K": {"300 K": -153, "600 K": -192, "900 K": -223}, "gap_of_these_bands_eV": 1.19}, "structure": {"cell": {"a": 3.35, "c": 4.697}, "sites": [["Ir", "1a", 0, 0, 0], ["S", "1b", "1/3", "2/3", 0.241], ["F", "1c", "2/3", "1/3", 0.7481]], "relaxed_in": "r²SCAN+rVV10", "starting_structure": "a calculated one from the Alexandria database"}, "ground_state": {"method": "r²SCAN+rVV10", "program": "dft", "energy_above_hull_meV_per_atom": 23, "magnetic_order": "none"}, "notes_on_the_results": {"notes": ["The undoped crystal's own electrons and holes change the coefficient by 10 μV/K or more up to 10¹⁸ per cm³ at 900 K, and the second set's often at heavier doping and lower temperature too. Those values hang on the gap, and on giving electrons and holes the same relaxation time. r²SCAN usually makes a gap too narrow. HSE06 gives these bands a gap of 1.90 eV.", "The bands have a gap of 1.19 eV, against a gap of 1.45 eV without spin–orbit coupling.", "Within 0.3 eV of their bottom, the conduction bands have minima at a point near k = (0, 0.38, 0.32) (6 valleys, in one spin–orbit branch) and at K (2 valleys, in one spin–orbit branch, 0.01 eV higher). Here k is in the reciprocal axes of the conventional cell. Valleys with a barrier of under 15 meV between them count as one. Where the coupling parts the spins, a valley that is named for a point may lie beside it.", "The undoped values hang on the gap, and the coefficient above all on the assumption that electrons and holes have the same relaxation time. At 600 K they hold only for a perfect crystal, since a real one's defects can outnumber so few carriers. At 600 K the coefficient can be tens of μV/K off, since the sums count no state over 18 kT from the Fermi level. At 300 K the gap is too wide for the sums to give them.", "The highest power factor is sought among the dopings of 10¹⁷ to 10²¹ per cm³ that give the coefficient the carriers' own sign, and leave the Fermi level within 0.5 eV of the gap. At 600 and 900 K it is still rising at one of those limits."]}, "run_times": {"this_property": ["r²SCAN single point, 2 runs (3 atoms): 5 s (240 k-points) and 7 s (972 k-points) on 4 vCPUs (AMD EPYC).", "r²SCAN single point with band energies, 2 runs (3 atoms, 240 k-points): 4 s (bands at 17 k-points) and 5 s (bands at 132 k-points) on 4 vCPUs (AMD EPYC).", "r²SCAN+SOC single point with band energies, 2 runs (3 atoms, 240 k-points): 8 s (bands at 29 k-points) and 13 s (bands at 101 k-points) on 4 vCPUs (Intel Xeon).", "r²SCAN+SOC single point with band energies (3 atoms, 240 k-points, bands at 296 k-points): 9 s on 16 vCPUs (Intel Xeon).", "BoltzTraP2, band interpolation and Boltzmann transport (3 atoms, 6 bands, 386 irreducible k-points): 11 s on 4 vCPUs (Intel Xeon).", "BoltzTraP2, band interpolation and search for valleys (3 atoms, 6 bands, 386 irreducible k-points): 9 s on 4 vCPUs (Intel Xeon).", "Together these used 6.5 vCPU-minutes."]}}